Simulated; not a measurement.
{"material": "HfO2, as a (001) film at -2% biaxial strain", "series": ["Fluorite oxides, in a cell of 32 formula units, as a (001) film at -2% strain: the host changes", "HfO2, in a cell of 32 formula units, as a (001) film: the strain changes", "HfO2, in a cell of 32 formula units, as a film at -2% strain: the film's plane changes"], "method": "Plane-wave PAW DFT in our DFT code, with static nuclei, in a neutral periodic cell of 32 formula units, Hf32O64. Structures were searched with the learned potential PET-MAD, which also proposed the steps, and relaxed on r²SCAN+rVV10's forces at the k-point (¼, ¼, ¼). Values in r²SCAN, PBEsol and LDA are each relaxed again in that functional, on its own lattice, and HSE06's are single points on the r²SCAN+rVV10 structures. Energies, gaps and charges are taken on four k-points that include Γ, after a search for lower electronic states, which also tries spin in the main method, and in the others if the gap is narrow. A gap is between the last filled and the first empty level there, a defect's included. The smooth cutoff is centred at 570 eV, or 510 eV in HSE06. The film is a bulk cell with no surfaces, whose plane is held at this strain from the same composition's stress-free polar phase (positive is tensile). It can stretch and shear out of that plane. The polar phase's long axis is a, its polar and spacer layers alternate along b, and its polar axis is c. Space groups are those of the pure oxides. Each phase was tested for a plateau by relaxing its atoms further, towards 0.001 eV/Å, and then its cell if they moved, and any fall of over 0.5 meV per formula unit was kept. The RPA (with screening to 400 eV) and G₀W₀ are single points on r²SCAN's orbitals, with the r²SCAN+rVV10 structures folded back to their small cells (4×4×4 k-points for 12 atoms). Coordinations are Hoppe's effective ones, with their weighted bond lengths. Each rival phase is clamped to the same plane, in the lowest of the orientations that fit it best. The polar phase has the film's named orientation, and is listed again in its own lowest one, which is the fair match for its rivals. Lattices are in the first one's axes. The other methods keep the main one's orientations, which needn't be their lowest, as the functionals differ in how far they favour a denser one. A phase that wasn't found may last in an orientation that fits less well. Two cells' levels are lined up by the mean electrostatic potential at their O atoms. There is no vibrational, surface or interface energy.", "known_errors": ["The checks against measurements give mean differences, for r²SCAN+rVV10 unless another method is named. Our marks were set beforehand. A value's is in brackets, and changes between compositions or stresses have to be within 50% of their size, with 80% going the right way.", "The polar phase's lattice constants, against measured ones of HfO2 with Ce, Y or Zr and of ZrO2: 0.6% off on 16 values (mark 1%). This met our marks.", "The HSE06 gap, against a film of Hf0.5Zr0.5O2: 6% too high on 1 value (mark 10%). This met our marks.", "The tetragonal phase's energy over the monoclinic's at 0 K, against the heats of that change in hot HfO2 and ZrO2: 28% too high on 2 values (mark 30%); the change is 98% off. This missed our marks.", "Whether the dopants with which one lab found a high remanent polarisation (Y, La, Sr, Ba, Nd, Sm and Er) favour polar over monoclinic HfO2, at 6.25%, more than those with a low one (Al, Ga, In, Mg, Co and Ni): 42 of 42 pairs go the right way. This met our marks. The order within either group wasn't tested.", "Which way HfO2's phases move with more Y, Sr, Ba, Mg or Ce, against experiment: 5 of 6 go the right way. This met our marks. The wrong one is Mg's.", "Other dopants weren't checked, nor the effects of vacancies or strain.", "VASP's r²SCAN+rVV10 differs by 6% on 23 energies (of 36 meV per formula unit on average).", "In undoped crystals, on 33 energies (of 47 meV per formula unit on average), the differences from the RPA are 6% for r²SCAN+rVV10, 33% for r²SCAN, 13% for PBEsol, 35% for LDA and 50% for HSE06.", "A doped cell's stress-free phases are searched twice, the second time harder. So a lower form may remain.", "Another quasi-random arrangement of the dopants changed 84 energies between phases by 24% on average, and 28 meV per formula unit at most."], "energy_over_the_polar_phase_meV_per_formula_unit": {"monoclinic (P2₁/c)": {"r²SCAN+rVV10": -36.4, "r²SCAN": -52.6, "PBEsol": -51.6, "LDA": -40.5, "HSE06": -56.7, "RPA@r²SCAN": -33.0, "methods_agree_on_the_sign": "yes"}, "antipolar orthorhombic (Pbca)": {"r²SCAN+rVV10": -50.3, "r²SCAN": -45.3, "PBEsol": -46.1, "LDA": -49.6, "HSE06": -55.6, "methods_agree_on_the_sign": "yes"}, "tetragonal (P4₂/nmc)": {"r²SCAN+rVV10": 74.9, "r²SCAN": 77.1, "PBEsol": 68.4, "LDA": 60.4, "HSE06": 61.9, "RPA@r²SCAN": 68.8, "methods_agree_on_the_sign": "yes"}, "non-polar orthorhombic (Pbcn)": {"r²SCAN+rVV10": 29.4, "r²SCAN": -15.3, "PBEsol": 27.8, "LDA": 86.8, "HSE06": -47.5, "RPA@r²SCAN": 28.5, "methods_agree_on_the_sign": "no"}, "best-oriented polar": {"r²SCAN+rVV10": -24.0, "r²SCAN": -22.9, "PBEsol": -22.9, "LDA": -24.3, "HSE06": -34.7, "RPA@r²SCAN": -24.8, "methods_agree_on_the_sign": "yes"}}, "lowest_of_these": {"r²SCAN+rVV10": "antipolar", "r²SCAN": "monoclinic", "PBEsol": "monoclinic", "LDA": "antipolar", "HSE06": "monoclinic or antipolar (within 2 meV)"}, "changes": {"from": "HfO2, as a (001) film at 0% biaxial strain", "the monoclinic (P2₁/c) phase's energy over that of the polar phase in the film's named orientation, in meV per formula unit": {"r²SCAN+rVV10": 2.5, "r²SCAN": 0.8, "PBEsol": 3.0, "LDA": 4.2, "HSE06": 1.4, "RPA@r²SCAN": 5.0, "methods_agree_on_the_sign": "too close to tell"}, "the antipolar orthorhombic (Pbca) phase's energy over that of the polar phase in the film's named orientation, in meV per formula unit": {"r²SCAN+rVV10": -31.7, "r²SCAN": -30.9, "PBEsol": -30.4, "LDA": -31.7, "HSE06": -44.6, "methods_agree_on_the_sign": "yes"}, "the tetragonal (P4₂/nmc) phase's energy over that of the polar phase in the film's named orientation, in meV per formula unit": {"r²SCAN+rVV10": -10.9, "r²SCAN": -8.8, "PBEsol": -11.8, "LDA": -16.4, "HSE06": -19.3, "RPA@r²SCAN": -14.2, "methods_agree_on_the_sign": "yes"}, "the non-polar orthorhombic (Pbcn) phase's energy over that of the polar phase in the film's named orientation, in meV per formula unit": {"r²SCAN+rVV10": -53.6, "r²SCAN": -54.7, "PBEsol": -50.4, "LDA": -49.5, "HSE06": -54.9, "RPA@r²SCAN": -51.1, "methods_agree_on_the_sign": "yes"}, "the best-oriented polar phase's energy over that of the polar phase in the film's named orientation, in meV per formula unit": {"r²SCAN+rVV10": -24.0, "r²SCAN": -22.9, "PBEsol": -22.9, "LDA": -24.3, "HSE06": -34.7, "RPA@r²SCAN": -24.8, "methods_agree_on_the_sign": "yes"}, "the polar phase's gap, in eV": {"r²SCAN+rVV10": -0.01, "r²SCAN": -0.01, "PBEsol": -0.03, "LDA": -0.05, "HSE06": -0.01, "G₀W₀@r²SCAN": 0.05, "methods_agree_on_the_sign": "no"}, "the polar phase's last filled and first empty levels, in eV": {"HSE06": [0.06, 0.04]}}, "phases": {"polar orthorhombic (Pca2₁)": {"search": "PET-MAD relaxed 1 start, of which 1 kept this phase, and r²SCAN+rVV10 refined 1.", "r²SCAN+rVV10": {"a_b_c_A": [5.126, 4.918, 5.11], "volume_per_cation_site_A3": 32.21, "by_element": {"Hf": {"coordination": 6.8, "bond_A": 2.115, "bader_charge_e": 2.73}, "O": {"coordination": 3.4, "bond_A": 2.113, "bader_charge_e": -1.36}}, "mean_anion_shifts_from_fluorite_A": {"tetragonal_along_a": 0.339, "polar_along_c": 0.301, "antipolar_along_c": 0.301}, "mean_stress_in_the_plane_GPa": -10.7}, "r²SCAN": {"a_b_c_A": [5.142, 4.929, 5.125]}, "PBEsol": {"a_b_c_A": [5.124, 4.917, 5.111]}, "LDA": {"a_b_c_A": [5.079, 4.878, 5.07]}, "gap_eV": {"r²SCAN+rVV10": 4.96, "r²SCAN": 4.97, "PBEsol": 4.35, "LDA": 4.32, "HSE06": 6.13, "G₀W₀@r²SCAN": 6.52}}, "monoclinic (P2₁/c)": {"search": "PET-MAD relaxed 4 starts, of which 4 kept this phase, and r²SCAN+rVV10 refined 3.", "r²SCAN+rVV10": {"a_b_c_A": [5.126, 4.918, 5.33], "angles_deg": [81.9, 90.0, 90.0], "volume_per_cation_site_A3": 33.27, "by_element": {"Hf": {"coordination": 6.7, "bond_A": 2.108, "bader_charge_e": 2.71}, "O": {"coordination": 3.4, "bond_A": 2.107, "bader_charge_e": -1.36}}, "mean_stress_in_the_plane_GPa": -10.1}, "r²SCAN": {"a_b_c_A": [5.142, 4.929, 5.362], "angles_deg": [81.8, 90.0, 90.0]}, "PBEsol": {"a_b_c_A": [5.124, 4.917, 5.345], "angles_deg": [81.6, 90.0, 90.0]}, "LDA": {"a_b_c_A": [5.079, 4.878, 5.292], "angles_deg": [81.6, 90.0, 90.0]}, "gap_eV": {"r²SCAN+rVV10": 4.66, "r²SCAN": 4.64, "PBEsol": 3.99, "LDA": 3.95, "HSE06": 5.79}, "last_filled_and_first_empty_levels'_shifts_from_the_polar_phase_eV": {"HSE06": [-0.1, -0.44]}}, "antipolar orthorhombic (Pbca)": {"search": "PET-MAD relaxed 1 start, of which 1 kept this phase, and r²SCAN+rVV10 refined 1.", "r²SCAN+rVV10": {"a_b_c_A": [5.126, 4.918, 5.224], "volume_per_cation_site_A3": 32.93, "by_element": {"Hf": {"coordination": 6.8, "bond_A": 2.135, "bader_charge_e": 2.73}, "O": {"coordination": 3.4, "bond_A": 2.132, "bader_charge_e": -1.36}}, "mean_stress_in_the_plane_GPa": 0.6}, "r²SCAN": {"a_b_c_A": [5.142, 4.929, 5.235]}, "PBEsol": {"a_b_c_A": [5.124, 4.917, 5.223]}, "LDA": {"a_b_c_A": [5.079, 4.878, 5.181]}, "gap_eV": {"r²SCAN+rVV10": 4.85, "r²SCAN": 4.85, "PBEsol": 4.25, "LDA": 4.23, "HSE06": 6.02}, "last_filled_and_first_empty_levels'_shifts_from_the_polar_phase_eV": {"HSE06": [-0.18, -0.29]}}, "tetragonal (P4₂/nmc)": {"search": "PET-MAD relaxed 2 starts, of which 2 kept this phase, and r²SCAN+rVV10 refined 1.", "r²SCAN+rVV10": {"a_b_c_A": [5.126, 4.918, 5.197], "volume_per_cation_site_A3": 32.76, "by_element": {"Hf": {"coordination": 6.5, "bond_A": 2.131, "bader_charge_e": 2.74}, "O": {"coordination": 3.3, "bond_A": 2.131, "bader_charge_e": -1.37}}, "mean_stress_in_the_plane_GPa": -3.0}, "r²SCAN": {"a_b_c_A": [5.142, 4.929, 5.221]}, "PBEsol": {"a_b_c_A": [5.124, 4.917, 5.188]}, "LDA": {"a_b_c_A": [5.079, 4.878, 5.122]}, "gap_eV": {"r²SCAN+rVV10": 5.06, "r²SCAN": 5.1, "PBEsol": 4.42, "LDA": 4.36, "HSE06": 6.22}, "last_filled_and_first_empty_levels'_shifts_from_the_polar_phase_eV": {"HSE06": [-0.12, -0.02]}}, "non-polar orthorhombic (Pbcn)": {"search": "PET-MAD relaxed 1 start, of which 1 kept this phase, and r²SCAN+rVV10 refined 1.", "r²SCAN+rVV10": {"a_b_c_A": [5.126, 4.918, 5.727], "volume_per_cation_site_A3": 36.1, "by_element": {"Hf": {"coordination": 5.8, "bond_A": 2.076, "bader_charge_e": 2.74}, "O": {"coordination": 2.9, "bond_A": 2.076, "bader_charge_e": -1.37}}, "mean_stress_in_the_plane_GPa": -2.6}, "r²SCAN": {"a_b_c_A": [5.142, 4.929, 5.75]}, "PBEsol": {"a_b_c_A": [5.124, 4.917, 5.734]}, "LDA": {"a_b_c_A": [5.079, 4.878, 5.675]}, "gap_eV": {"r²SCAN+rVV10": 5.48, "r²SCAN": 5.44, "PBEsol": 4.84, "LDA": 4.89, "HSE06": 6.64}, "last_filled_and_first_empty_levels'_shifts_from_the_polar_phase_eV": {"HSE06": [-0.47, 0.04]}}, "best-oriented polar": {"search": "PET-MAD relaxed 2 starts, of which 2 kept this phase, and r²SCAN+rVV10 refined 2.", "r²SCAN+rVV10": {"a_b_c_A": [5.126, 4.918, 5.248], "volume_per_cation_site_A3": 33.08, "by_element": {"Hf": {"coordination": 6.8, "bond_A": 2.131, "bader_charge_e": 2.73}, "O": {"coordination": 3.4, "bond_A": 2.129, "bader_charge_e": -1.36}}, "mean_stress_in_the_plane_GPa": -0.5}, "r²SCAN": {"a_b_c_A": [5.142, 4.929, 5.263]}, "PBEsol": {"a_b_c_A": [5.124, 4.917, 5.245]}, "LDA": {"a_b_c_A": [5.079, 4.878, 5.199]}, "gap_eV": {"r²SCAN+rVV10": 4.94, "r²SCAN": 4.95, "PBEsol": 4.34, "LDA": 4.33, "HSE06": 6.11}, "last_filled_and_first_empty_levels'_shifts_from_the_polar_phase_eV": {"HSE06": [-0.08, -0.1]}}}, "r²SCAN+rVV10_structure_of_the_polar_phase": {"cell_A": [[10.253, 0.0, 0.0], [0.0, 9.836, 0.0], [0.0, -0.002, 10.22]], "fractional_positions": {"Hf": "0.0167 0.0098 0.0000; 0.0167 0.0098 0.5000; 0.9833 0.2402 0.2500; 0.9833 0.2402 0.7500; 0.0167 0.5098 0.0000; 0.0167 0.5098 0.5000; 0.9833 0.7402 0.2500; 0.9833 0.7402 0.7500; 0.2332 0.0097 0.2500; 0.2332 0.0097 0.7500; 0.2668 0.2403 0.0000; 0.2668 0.2403 0.5000; 0.2332 0.5097 0.2500; 0.2332 0.5097 0.7500; 0.2668 0.7403 0.0000; 0.2668 0.7403 0.5000; 0.5167 0.0098 0.0000; 0.5167 0.0098 0.5000; 0.4833 0.2402 0.2500; 0.4833 0.2402 0.7500; 0.5167 0.5098 0.0000; 0.5167 0.5098 0.5000; 0.4833 0.7402 0.2500; 0.4833 0.7402 0.7500; 0.7332 0.0097 0.2500; 0.7332 0.0097 0.7500; 0.7668 0.2403 0.0000; 0.7668 0.2403 0.5000; 0.7332 0.5097 0.2500; 0.7332 0.5097 0.7500; 0.7668 0.7403 0.0000; 0.7668 0.7403 0.5000", "O": "0.1301 0.1479 0.1250; 0.1199 0.1479 0.3750; 0.1301 0.1479 0.6250; 0.1199 0.1479 0.8750; 0.0639 0.4134 0.1839; 0.1860 0.4133 0.4340; 0.0639 0.4134 0.6839; 0.1860 0.4133 0.9340; 0.1301 0.6479 0.1250; 0.1199 0.6479 0.3750; 0.1301 0.6479 0.6250; 0.1199 0.6479 0.8750; 0.0639 0.9134 0.1839; 0.1860 0.9133 0.4340; 0.0639 0.9134 0.6839; 0.1860 0.9133 0.9340; 0.3801 0.1021 0.1250; 0.3699 0.1021 0.3750; 0.3801 0.1021 0.6250; 0.3699 0.1021 0.8750; 0.3139 0.3366 0.1840; 0.4361 0.3366 0.4339; 0.3139 0.3366 0.6840; 0.4361 0.3366 0.9339; 0.3801 0.6021 0.1250; 0.3699 0.6021 0.3750; 0.3801 0.6021 0.6250; 0.3699 0.6021 0.8750; 0.3139 0.8366 0.1840; 0.4361 0.8366 0.4339; 0.3139 0.8366 0.6840; 0.4361 0.8366 0.9339; 0.6301 0.1479 0.1250; 0.6199 0.1479 0.3750; 0.6301 0.1479 0.6250; 0.6199 0.1479 0.8750; 0.5639 0.4134 0.1839; 0.6860 0.4133 0.4340; 0.5639 0.4134 0.6839; 0.6860 0.4133 0.9340; 0.6301 0.6479 0.1250; 0.6199 0.6479 0.3750; 0.6301 0.6479 0.6250; 0.6199 0.6479 0.8750; 0.5639 0.9134 0.1839; 0.6860 0.9133 0.4340; 0.5639 0.9134 0.6839; 0.6860 0.9133 0.9340; 0.8801 0.1021 0.1250; 0.8699 0.1021 0.3750; 0.8801 0.1021 0.6250; 0.8699 0.1021 0.8750; 0.8139 0.3366 0.1840; 0.9361 0.3366 0.4339; 0.8139 0.3366 0.6840; 0.9361 0.3366 0.9339; 0.8801 0.6021 0.1250; 0.8699 0.6021 0.3750; 0.8801 0.6021 0.6250; 0.8699 0.6021 0.8750; 0.8139 0.8366 0.1840; 0.9361 0.8366 0.4339; 0.8139 0.8366 0.6840; 0.9361 0.8366 0.9339"}}, "run_times": ["one phase's search with PET-MAD, and its r²SCAN+rVV10 relaxations in our DFT code, 5 runs (96 atoms): 79 to 106 s each on 4 vCPUs (AMD EPYC).", "tighter r²SCAN+rVV10 relaxations of the phases in our DFT code, 7 runs (96 atoms): 50 to 136 s each on 8 vCPUs (AMD EPYC, Intel Xeon).", "one phase's r²SCAN+rVV10 relaxations in our DFT code as a clamped film, with starts and steps from PET-MAD, 6 runs (96 atoms): 90 to 280 s each on 4 vCPUs (AMD EPYC).", "r²SCAN+rVV10 single points in our DFT code, with a search for lower electronic states and Bader charges (96 atoms): 1,673 s on 8 vCPUs (AMD EPYC).", "the phases, bands and saddle relaxed again in r²SCAN, in our DFT code, with steps from PET-MAD (96 atoms): 3,035 s on 4 vCPUs (AMD EPYC).", "tighter r²SCAN relaxations of the phases in our DFT code (96 atoms): 293 s on 8 vCPUs (AMD EPYC).", "r²SCAN single points in our DFT code, with a search for lower electronic states (96 atoms): 677 s on 8 vCPUs (AMD EPYC).", "the phases, bands and saddle relaxed again in PBEsol, in our DFT code, with steps from PET-MAD (96 atoms): 1,488 s on 4 vCPUs (AMD EPYC).", "tighter PBEsol relaxations of the phases in our DFT code (96 atoms): 189 s on 8 vCPUs (AMD EPYC).", "PBEsol single points in our DFT code, with a search for lower electronic states (96 atoms): 174 s on 8 vCPUs (AMD EPYC).", "the phases, bands and saddle relaxed again in LDA, in our DFT code, with steps from PET-MAD (96 atoms): 2,008 s on 4 vCPUs (AMD EPYC).", "tighter LDA relaxations of the phases in our DFT code (96 atoms): 175 s on 8 vCPUs (AMD EPYC).", "LDA single points in our DFT code, with a search for lower electronic states (96 atoms): 150 s on 8 vCPUs (AMD EPYC).", "HSE06 single points in our DFT code, with a search for lower electronic states (96 atoms): 92 s on one H200.", "single point with r²SCAN, then the RPA, in our DFT code, 8 runs (12 atoms): 13 to 25 s each on one H200.", "single point with r²SCAN, then GW, in our DFT code (12 atoms): 11 s on one H200."]}